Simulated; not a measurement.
{"formula": "IrAsS4", "space_group": "C2/m", "property": "spin–orbit splittings at the band edges", "method": {"name": "r²SCAN with spin–orbit coupling", "program": "dft", "known_error": "In our tests on 11 semiconductors with no atom heavier than tellurium, r²SCAN's split-off energies were typically 5% under the measured ones (in Carrier and Wei, arXiv:cond-mat/0403409), while its gaps are usually too narrow, and its spin splittings have had only one test against measurement (Sakano et al., arXiv:1205.3005)."}, "notes": ["The bands, and so the gap, were made self-consistent with spin–orbit coupling, with no atom moved.", "The crystal has an inversion, which with time reversal keeps every level twofold, so no band's spins are split.", "Coordinates of k are in the reciprocal axes of the conventional cell."], "caution": "The crystal's structure or ground state is in some doubt; see the notes after the results.", "values": {"r²SCAN_gap_without_the_coupling_eV": 0.36, "r²SCAN_gap_with_the_coupling_eV": 0.37, "valence_top_at": "near k = (0.12, 0.22, 0.42)", "conduction_bottom_at": "zone-boundary point k = (1, 0, −0.5)", "valence_spin_splitting_meV": 0, "valence_spin_splitting_coefficient_α_eV_Å": 0, "conduction_spin_splitting_meV": 0, "conduction_spin_splitting_coefficient_α_eV_Å": 0}, "structure": {"cell": {"a": 12.405, "b": 3.495, "c": 5.981, "beta": 117.17}, "sites": [["Ir", "2a", 0, 0, 0], ["As", "2d", 0, 0.5, 0.5], ["S", "4i", 0.1213, 0, 0.7916], ["S", "4i", 0.3877, 0, 0.7281]], "relaxed_in": "r²SCAN+rVV10", "starting_structure": "a calculated one from the Alexandria database"}, "ground_state": {"method": "r²SCAN+rVV10", "program": "dft", "energy_above_hull_meV_per_atom": 9, "magnetic_order": "none"}, "notes_on_the_results": {"notes": ["Without the coupling, neither edge is a threefold level that lies clear of the other bands, so no split-off energy is given.", "The remaining notes are on the crystal's structure and ground state.", "In r²SCAN+rVV10, a gap as narrow as this crystal's is often half the real one, or less."]}, "run_times": {"this_property": ["r²SCAN single point, 2 runs (6 atoms): 5 s (80 k-points) and 8 s (384 k-points) on 4 vCPUs (AMD EPYC).", "r²SCAN single point with band energies (6 atoms, 192 k-points, bands at 282 k-points): 11 s on 16 vCPUs (AMD EPYC).", "r²SCAN single point with band energies, 2 runs (6 atoms, 192 k-points): 6 s (bands at 11 k-points) and 8 s (bands at 29 k-points) on 4 vCPUs (AMD EPYC).", "r²SCAN+SOC single point with band energies (6 atoms, 135 k-points, with a search for the band edges over many further k-points): 9 s on 16 vCPUs (AMD EPYC).", "Together these used 7.1 vCPU-minutes."]}}